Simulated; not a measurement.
{"formula": "C20H6F12O12S4", "space_group": "P-1", "property": "relaxed structure and formation energy", "method": {"name": "r²SCAN+rVV10", "program": "dft", "known_error": "On molecular and organic crystals with hydrogen in our tests, none with a Hubbard U, it put 14 formation energies 0.1 eV per atom below their measured enthalpies, and made volumes 5% too small, on average. Its competing phases and elements may have used any of our builds. Put on one zero, their energies agreed within 0.13 meV per atom in nine of ten, but about one magnetic run in fifty ended in another state."}, "notes": ["The hull is built from a list of measured and predicted phases of these elements, in the same method. Most of those were relaxed by a learned potential and then loosely by DFT, which in a few left the potential's cell as it was.", "The cohesive energy is relative to free atoms, and not to free molecules.", "An organic compound can lie far above the hull and still keep, since its bonds change only over high barriers.", "The groups are judged by their atoms' distances, and leave out bonds to metals.", "A label such as C1 counts that element's sites, in the structure's order.", "The formation energy is relative to graphite, H₂ molecules, O₂ molecules, orthorhombic S₈ and F₂ molecules.", "Our list of phases has no other structure of this formula, so none was compared.", "In a crystal of molecules, the gap in r²SCAN+rVV10 was typically 35 to 45% narrower than by G₀W₀ in our tests."], "structure": {"cell": {"a": 4.87, "b": 9.333, "c": 13.952, "alpha": 102.05, "beta": 95.52, "gamma": 98.2}, "sites": [["C", "2i", 0.0025, 0.2139, 0.1453], ["C", "2i", 0.0939, 0.9564, 0.0166], ["C", "2i", 0.1059, 0.2237, 0.4435], ["C", "2i", 0.144, 0.8256, 0.9525], ["C", "2i", 0.1766, 0.1275, 0.1781], ["C", "2i", 0.2347, 0.9974, 0.1147], ["C", "2i", 0.3241, 0.5681, 0.3154], ["C", "2i", 0.3365, 0.7432, 0.9854], ["C", "2i", 0.4279, 0.9134, 0.1453], ["C", "2i", 0.4795, 0.7888, 0.0804], ["H", "2i", 0.3799, 0.6452, 0.9366], ["H", "2i", 0.3675, 0.2741, 0.8956], ["H", "2i", 0.4572, 0.0537, 0.7811], ["O", "2i", 0.0226, 0.0354, 0.6907], ["O", "2i", 0.0452, 0.6586, 0.7903], ["O", "2i", 0.1098, 0.4067, 0.8036], ["O", "2i", 0.2718, 0.4796, 0.1177], ["O", "2i", 0.3134, 0.17, 0.2746], ["O", "2i", 0.4607, 0.0389, 0.4014], ["S", "2i", 0.0987, 0.501, 0.1943], ["S", "2i", 0.2164, 0.0732, 0.3532], ["F", "2i", 0.0227, 0.167, 0.5172], ["F", "2i", 0.0997, 0.7225, 0.5986], ["F", "2i", 0.1637, 0.568, 0.3873], ["F", "2i", 0.3235, 0.3324, 0.4777], ["F", "2i", 0.4495, 0.7052, 0.32], ["F", "2i", 0.4874, 0.519, 0.6757]], "relaxed_in": "r²SCAN+rVV10", "before_relaxation": {"source": "a measured one from the Crystallography Open Database", "space_group": "P-1", "cell": {"a": 5.004, "b": 9.439, "c": 14.045, "alpha": 101.52, "beta": 96.48, "gamma": 97.47}, "sites": [["C", "2i", 0.0072, 0.2128, 0.143], ["C", "2i", 0.0947, 0.9568, 0.0168], ["C", "2i", 0.1189, 0.2231, 0.44], ["C", "2i", 0.1428, 0.8274, 0.9545], ["C", "2i", 0.1787, 0.1275, 0.1765], ["C", "2i", 0.2362, 0.9985, 0.1142], ["C", "2i", 0.3157, 0.5653, 0.3071], ["C", "2i", 0.3368, 0.7466, 0.9873], ["C", "2i", 0.4303, 0.9165, 0.1452], ["C", "2i", 0.4812, 0.7932, 0.0815], ["H", "2i", 0.3689, 0.6602, 0.9452], ["H", "2i", 0.3831, 0.26, 0.8975], ["H", "2i", 0.4728, 0.0548, 0.7901], ["O", "2i", 0.0108, 0.028, 0.6915], ["O", "2i", 0.0372, 0.6588, 0.7941], ["O", "2i", 0.1063, 0.4142, 0.8132], ["O", "2i", 0.2667, 0.4732, 0.114], ["O", "2i", 0.3141, 0.17, 0.2734], ["O", "2i", 0.4602, 0.0396, 0.3987], ["S", "2i", 0.0977, 0.4957, 0.1881], ["S", "2i", 0.2229, 0.0762, 0.3512], ["F", "2i", 0.0415, 0.167, 0.5133], ["F", "2i", 0.0837, 0.7233, 0.6016], ["F", "2i", 0.1652, 0.5704, 0.3789], ["F", "2i", 0.3283, 0.3296, 0.474], ["F", "2i", 0.4382, 0.699, 0.3083], ["F", "2i", 0.4988, 0.5198, 0.6806]]}}, "values": {"formation_energy_eV_per_atom": -0.829, "energy_above_hull_meV_per_atom": 288, "cohesive_energy_eV_per_atom": 5.0, "band_gap_eV": 2.53, "gap_is_direct": true, "least_direct_gap_eV": 2.53, "density_g_per_cm3": 2.17, "volume_Å3_per_atom": 11.27, "magnetic_order": "none", "covalent_groups_of_non_metals_per_formula_unit": {"C20H6F12O12S4": 1}, "dimensions_of_bonding": 0, "is_polar": false, "nearest_neighbours_Å": {"C–H": 1.08, "C–F": 1.32, "C–C": 1.36, "C–O": 1.39, "O–S": 1.42}, "neighbours": {"C1 and C5": "2 C at 1.36 to 1.43 Å and 1 O at 1.39 to 1.40 Å", "C2, C4 and C6": "3 C at 1.40 to 1.43 Å", "C3 and C7": "3 F at 1.32 to 1.33 Å and 1 S at 1.86 Å", "C8, C9 and C10": "1 H at 1.08 Å and 2 C at 1.39 to 1.40 Å (C–C–C 120 to 121°)", "H1, H2 and H3": "1 C at 1.08 Å", "O1, O3, O4 and O6": "1 S at 1.42 Å", "O2 and O5": "1 C at 1.39 to 1.40 Å and 1 S at 1.62 Å (C–O–S 118°)", "S1 and S2": "3 O (2 at 1.42 and 1 at 1.62 Å, the nearest two 123° apart) and 1 C at 1.86 Å", "F1, F2, F3, F4, F5 and F6": "1 C at 1.32 to 1.33 Å"}, "lowest_mixture_of_other_formulas": [{"formula": "CO2", "space_group": "Pa-3", "share_of_atoms": 0.333, "formation_energy_eV_per_atom": -1.384, "structure_is_from": "the Materials Project"}, {"formula": "C", "share_of_atoms": 0.232}, {"formula": "HF", "space_group": "Cmc2_1", "share_of_atoms": 0.222, "formation_energy_eV_per_atom": -1.678, "structure_is_from": "our own calculations"}, {"formula": "CF4", "space_group": "C2/c", "share_of_atoms": 0.139, "formation_energy_eV_per_atom": -2.036, "structure_is_from": "the Materials Project"}, {"formula": "S", "share_of_atoms": 0.074}], "energy_above_that_mixture_meV_per_atom": 288}, "measured": ["Measured at 120 K: a = 5.004 Å, b = 9.439 Å, c = 14.045 Å, α = 101.52°, β = 96.48° and γ = 97.47° (Organic Letters, 2011; COD 1502353). The relaxed volume is 4.6% smaller. In the measured cell, the relaxed fractional coordinates put every atom within 0.19 Å of its measured place."], "notes_on_the_results": {"notes": ["DFT reaches this structure both by itself and after a learned potential has taken the relaxation's first steps. No distortion of lower symmetry was looked for, except any that an order of spins or orbitals brings, so the crystal may be unstable against one.", "The strongest bonds, judged by their lengths, form separate C₂₀H₆O₁₂S₄F₁₂ groups, and the shortest contact between those is H–O at 2.29 Å. Between atoms other than H it is O–F at 2.86 Å.", "No moments survive from a start with parallel spins.", "The band gap is direct, at the zone-boundary point k = (0.5, −0.5, 0). Here k is in the reciprocal axes of the conventional cell."]}, "run_times": {"relaxation_and_ground_state": ["The learned potential PET-MAD, first guess at the structure, which DFT may not use (54 atoms): 43 s on 4 vCPUs (AMD EPYC).", "r²SCAN+rVV10 single point, 2 runs (54 atoms, spin-polarised): 26 s (20 k-points) and 28 s (16 k-points) on 16 vCPUs (Intel Xeon).", "r²SCAN+rVV10 relaxation, 5 runs (54 atoms): from 16 s (20 k-points, 2 steps) to 76 s (16 k-points, 14 steps) on 16 vCPUs (Intel Xeon), summing to 3.4 min.", "r²SCAN+rVV10 single point with band energies, 2 runs (54 atoms, 20 k-points): 38 s (bands at 52 k-points) and 74 s (bands at 77 k-points) on 16 vCPUs (Intel Xeon).", "Together these used 1.7 vCPU-hours."]}}